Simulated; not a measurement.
{"formula": "Sr2CaAgN", "space_group": "P4/mmm", "property": "electric field gradients and quadrupole couplings", "method": {"name": "r²SCAN+rVV10", "program": "dft", "known_error": "In our tests on 74 crystals, 83 quadrupole couplings of various elements lay typically 10% from the measured ones, and within 25% four times in five, though small ones can be far off."}, "notes": ["The gradients are for atoms at rest. Vzz is the tensor's principal value of largest size. A coupling is the size of eQVzz/h, for the isotope's tabulated quadrupole moment Q (Stone, IAEA, INDC(NDS)-0833, 2021)."], "caution": "Some of these results are doubtful; see the notes after them.", "structure": {"cell": {"a": 5.227, "c": 4.808}, "sites": [["Sr", "2e", 0, 0.5, 0.5], ["Ca", "1a", 0, 0, 0], ["Ag", "1c", 0.5, 0.5, 0], ["N", "1b", 0, 0, 0.5]], "relaxed_in": "r²SCAN+rVV10", "starting_structure": "a calculated one from the Alexandria database"}, "values": {"sites": {"Sr": {"Vzz_1e21_V_per_m2": -19.7, "asymmetry": 0.09, "isotope": "87Sr", "quadrupole_coupling_size_MHz": 145, "highest_NQR_line_MHz": 24.2}, "Ca": {"Vzz_1e21_V_per_m2": -11.8, "asymmetry": 0.0, "isotope": "43Ca", "quadrupole_coupling_size_MHz": 11.6, "highest_NQR_line_MHz": 2.5}, "Ag": {"Vzz_1e21_V_per_m2": 2.52, "asymmetry": 0.0}, "N": {"Vzz_1e21_V_per_m2": -0.2, "asymmetry": 0.0, "Vzz_axis": "along c (towards a neighbouring Ca)", "isotope": "14N", "quadrupole_coupling_size_MHz": 0.098, "highest_NQR_line_MHz": 0.074}}}, "ground_state": {"method": "r²SCAN+rVV10", "program": "dft", "energy_above_hull_meV_per_atom": 88, "magnetic_order": "none"}, "notes_on_the_results": {"notes": ["By Löwdin's projections, N's p orbital along the axis of Vzz holds 1.43 electrons, and the two across it 1.43 each on average. These counts move charge from anions to cations, so they compare only between sites with like neighbours, and to about 0.03 electron. In our tests an imbalance of under 0.2 electron followed the gradient poorly.", "At Sr, Ca and Ag, a coarser mesh of k-points may change the gradient by up to a quarter, or by 0.04 × 10²¹ V/m² where it is small."]}, "run_times": {"this_property": ["r²SCAN+rVV10 single point with electric field gradients (5 atoms, 2,904 k-points): 14 s on 16 vCPUs (Intel Xeon).", "r²SCAN+rVV10 single point with electric field gradients (5 atoms, 1,400 k-points): 20 s on 4 vCPUs (Intel Xeon).", "r²SCAN+rVV10 single point (5 atoms, 640 k-points): 12 s on 4 vCPUs (Intel Xeon).", "Together these used 5.9 vCPU-minutes."]}}